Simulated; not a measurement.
{"formula": "Sn5AsP4", "space_group": "Immm", "property": "electric field gradients and quadrupole couplings", "method": {"name": "r²SCAN", "program": "dft", "known_error": "In our tests on 74 crystals, 83 quadrupole couplings of various elements lay typically 10% from the measured ones, and within 25% four times in five, though small ones can be far off."}, "notes": ["The gradients are for atoms at rest. Vzz is the tensor's principal value of largest size. A coupling is the size of eQVzz/h, for the isotope's tabulated quadrupole moment Q (Stone, IAEA, INDC(NDS)-0833, 2021). A site's number counts its element's sites in the structure's order.", "Spin–orbit coupling is left out, which can move the gradients at and beside Sn. In our tests it moved some heavy elements' by next to nothing, and Bi's in Bi₂Se₃ by over half."], "caution": "Some of these results are doubtful; see the notes after them.", "structure": {"cell": {"a": 3.951, "b": 5.581, "c": 19.83}, "sites": [["Sn", "2a", 0, 0, 0], ["Sn", "4i", 0, 0, 0.1988], ["Sn", "4i", 0, 0, 0.3958], ["As", "2d", 0.5, 0, 0.5], ["P", "4j", 0.5, 0, 0.1006], ["P", "4j", 0.5, 0, 0.2987]], "relaxed_in": "r²SCAN", "starting_structure": "a calculated one from the Alexandria database"}, "values": {"sites": {"Sn1": {"Vzz_1e21_V_per_m2": -3.45, "asymmetry": 0.11}, "Sn2": {"Vzz_1e21_V_per_m2": null}, "Sn3": {"Vzz_1e21_V_per_m2": 0.91, "asymmetry": 0.02}, "As": {"Vzz_1e21_V_per_m2": -2.06, "asymmetry": 0.65, "Vzz_axis": "along a", "isotope": "75As", "quadrupole_coupling_size_MHz": 15.5, "highest_NQR_line_MHz": 8.27}, "P1": {"Vzz_1e21_V_per_m2": null}, "P2": {"Vzz_1e21_V_per_m2": 0.2, "asymmetry": 0.9}}}, "ground_state": {"method": "r²SCAN", "program": "dft", "energy_above_hull_meV_per_atom": 52, "magnetic_order": "none"}, "notes_on_the_results": {"notes": ["In 10²¹ V/m², Vzz comes out as +0.27 (asymmetry 0.78) at Sn2 and −0.03 (asymmetry 0.04) at P1. That isn't given as a value, since it changes much with the k-points.", "By Löwdin's projections, As's p orbital along the axis of Vzz holds 1.23 electrons, and the two across it 1.20 each on average. These counts move charge from anions to cations, so they compare only between sites with like neighbours, and to about 0.03 electron. In our tests an imbalance of under 0.2 electron followed the gradient poorly.", "At Sn1, Sn3 and P2, a coarser mesh of k-points may change the gradient by up to a quarter, or by 0.04 × 10²¹ V/m² where it is small.", "Where the asymmetry is near 1, Vzz's sign and axis say little."]}, "run_times": {"this_property": ["r²SCAN single point with electric field gradients, 2 runs (10 atoms): 15 s (960 k-points) and 23 s (1,875 k-points) on 16 vCPUs (AMD EPYC).", "r²SCAN single point (10 atoms, 392 k-points): 24 s on 4 vCPUs (AMD EPYC).", "Together these used 12 vCPU-minutes."]}}